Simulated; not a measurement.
{"material": "amorphous Ga₃₇In₃₃Sn₃₀ oxide", "family": "amorphous oxide semiconductors", "design": {"base": "Ga", "second": "Sn", "second_percent": 30, "third": "In", "third_percent": 33, "fourth": null, "fourth_percent": 0}, "nominal_atomic_percent": {"Ga": 13.96, "In": 12.45, "O": 62.26, "Sn": 11.32}, "method": "One cell of this glass, which learned potentials quenched from the melt and DFT then relaxed. One cell's values scatter about the glass's. Springs kept the hot anions from pairing. So fast a quench leaves more disorder than a real glass has, and the composition may really crystallise or unmix. VASP then calculated the cells in r²SCAN+rVV10 at one k-point, without spin. A cell counts as relaxed if no force is over 0.15 eV/Å. A learned potential proposes how the ions follow a strain or a field, and directions in which it slides are pinned. That can leave one cell's modulus a fifth too high. The moduli are Voigt's averages, an upper bound. Neighbours are counted within 1.32 times the cation's usual distance to its three nearest anions, and their means are over the cations. The mean bond length averages each kind of bond's median. The formation energy is from the elements' crystals and molecules, whose runs had their own cutoff and k-meshes, with no correction. The electrons' responses are plain r²SCAN's. ε∞ is from our DFT code, by perturbation theory on a 3×3×3 mesh, with the cells as VASP had relaxed them. The ions' part of κ is VASP's, with Born charges from a finite field at one k-point. The spectrum is VASP's, of independent electrons on a 3×3×3 mesh, with the empty bands raised by HSE06's shift. Tauc's line is fitted where α is 30,000 to 200,000 per cm, and no gap is given where it ends well below the cells' lowest transitions. The index is at 633 nm, from our DFT code's ε∞, with that spectrum's dispersion.", "check_against_measurements": {"summary": "Against measurements on dense films and bulk glasses of oxides and oxynitrides, this method's mean error, and its root-mean-square error in a change, were: density 1% low and 5% (45 cases); Young's modulus 18% low and 21% (29 cases); index 1% high and 3% (34 cases); dielectric constant κ 3% low and 37% (76 cases); Tauc gap 13% low and 23% (31 cases, and 1 with no value). Over amorphous materials of all sorts, they were 1% high and 2% for 50 bond lengths, and 1% high and 13% for 53 coordination numbers. No formation energy or thermal conductivity was compared. Those cases had ε∞ from VASP's finite field at one k-point, so the index and κ with our DFT code's ε∞ haven't been compared with measurements.", "properties": {"density": {"bar": "met", "least_change_taken_as_resolved": "12%"}, "Young's modulus": {"bar": "missed, with an error in a change of 21% (23% among films), against a bar of 11% and 64% for predicting no change", "least_change_taken_as_resolved": "26%"}, "refractive index": {"bar": "missed, with an error in a change of 4.1% among films, against a bar of 3.5% and 19% for predicting no change", "least_change_taken_as_resolved": "7%"}, "dielectric constant κ": {"bar": "missed, with an error in a change of 37% (45% among films), against a bar of 15% and 90% for predicting no change", "least_change_taken_as_resolved": "57%"}, "mean bond length": {"bar": "missed, with an error in a change of 2.7% among films, against a bar of 2% and 22% for predicting no change", "least_change_taken_as_resolved": "4%"}, "mean coordination number": {"bar": "missed, with an error in a change of 13% (15% among films), against a bar of 10% and 69% for predicting no change", "least_change_taken_as_resolved": "17%"}}}, "atoms_in_the_cell": {"Ga": 14, "In": 12, "O": 61, "Sn": 11}, "density_g_per_cm3": 6.238, "youngs_modulus_gpa": 124.136, "mean_coordination": 5.351, "mean_bond_length_angstrom": 2.036, "formation_energy_ev_per_atom": -1.851, "static_dielectric_constant": 13.143, "refractive_index": 2.069, "bulk_modulus_gpa": 110.003, "shear_modulus_gpa": 47.311, "electronic_dielectric_constant": 4.094, "hse06_gap_between_levels_at_gamma_ev": 2.627, "failures": [], "structure_from_the_learned_potential": {"cubic_cell_side_angstrom": 10.745, "positions_angstrom": {"Ga": [[5.348, 4.139, 9.293], [9.581, 2.704, 9.641], [7.49, 9.15, 4.393], [9.104, 8.168, 7.611], [7.986, 5.247, 10.666], [0.61, 2.811, 2.655], [0.455, 2.732, 7.049], [6.022, 7.062, 8.806], [3.89, 3.023, 7.06], [5.443, 0.706, 9.513], [7.321, 2.855, 6.997], [9.29, 4.982, 6.977], [1.704, 0.963, 5.174], [6.462, 9.482, 7.174]], "In": [[3.313, 3.174, 0.632], [3.595, 3.586, 4.176], [2.971, 9.216, 7.751], [0.633, 8.843, 5.004], [5.689, 4.892, 2.013], [2.492, 0.12, 2.161], [7.07, 1.957, 1.07], [9.005, 1.846, 4.394], [3.365, 6.522, 10.247], [5.86, 1.262, 4.401], [5.855, 8.316, 1.326], [0.987, 6.439, 7.851]], "O": [[4.402, 2.186, 5.471], [8.599, 1.344, 10.429], [2.149, 4.912, 3.473], [1.405, 10.368, 8.741], [5.695, 3.168, 7.736], [7.478, 1.537, 5.792], [6.044, 9.272, 3.112], [9.65, 9.472, 9.042], [4.674, 6.685, 2.051], [10.326, 8.47, 3.082], [0.927, 10.542, 3.79], [7.977, 4.223, 5.911], [2.586, 7.284, 6.896], [3.379, 3.061, 8.948], [7.248, 1.888, 3.066], [4.49, 4.783, 0.099], [5.833, 10.055, 5.452], [2.092, 6.526, 1.201], [3.976, 0.269, 8.551], [4.972, 8.397, 7.538], [7.428, 8.321, 8.758], [8.737, 10.446, 3.987], [9.545, 6.381, 8.142], [8.677, 9.421, 1.113], [0.762, 10.18, 0.991], [5.909, 4.859, 4.057], [7.542, 6.799, 0.891], [4.52, 5.839, 8.447], [5.053, 7.808, 10.261], [0.487, 2.347, 8.903], [1.583, 5.358, 9.544], [7.322, 4.044, 1.13], [6.26, 10.482, 0.234], [6.866, 5.348, 9.252], [2.204, 1.964, 6.857], [4.181, 7.376, 4.652], [10.189, 5.726, 2.295], [0.377, 4.557, 6.627], [1.378, 7.044, 4.4], [4.476, 3.193, 2.35], [1.25, 3.593, 1.11], [8.901, 3.227, 7.982], [9.993, 1.589, 2.356], [5.622, 2.353, 10.328], [10.679, 1.502, 5.774], [2.816, 1.197, 0.343], [10.354, 7.346, 0.177], [4.161, 0.42, 3.387], [7.771, 7.406, 3.587], [10.305, 3.592, 3.959], [3.526, 4.607, 6.093], [3.064, 8.859, 2.702], [6.346, 6.47, 6.488], [2.626, 9.99, 5.671], [2.04, 2.074, 3.615], [7.969, 8.838, 6.244], [9.408, 6.163, 5.307], [2.052, 7.99, 9.371], [6.856, 0.149, 8.378], [9.63, 4.409, 10.46], [0.086, 8.311, 6.888]], "Sn": [[7.995, 10.068, 9.968], [2.898, 6.833, 3.018], [4.325, 6.425, 6.464], [4.268, 9.376, 4.293], [0.518, 5.447, 0.5], [7.363, 5.878, 4.887], [10.03, 10.348, 2.425], [9.132, 7.44, 1.915], [0.22, 5.429, 4.238], [2.295, 1.346, 9.073], [0.557, 9.048, 10.116]]}}, "structure_relaxed_by_dft": {"cubic_cell_side_angstrom": 10.726, "positions_angstrom": {"Ga": [[5.34, 4.142, 9.27], [9.571, 2.697, 9.649], [7.481, 9.126, 4.383], [9.082, 8.154, 7.606], [7.985, 5.254, 10.624], [0.621, 2.81, 2.65], [0.423, 2.722, 7.041], [6.011, 7.057, 8.777], [3.876, 3.01, 7.05], [5.422, 0.719, 9.496], [7.313, 2.807, 6.996], [9.251, 4.969, 6.97], [1.709, 0.969, 5.168], [6.45, 9.483, 7.161]], "In": [[3.331, 3.158, 0.626], [3.623, 3.585, 4.156], [2.968, 9.199, 7.734], [0.636, 8.835, 5.005], [5.698, 4.901, 1.995], [2.489, 0.114, 2.15], [7.048, 1.959, 1.087], [8.985, 1.856, 4.386], [3.363, 6.512, 10.23], [5.851, 1.254, 4.397], [5.843, 8.31, 1.32], [0.977, 6.417, 7.834]], "O": [[4.388, 2.166, 5.464], [8.581, 1.335, 10.425], [2.15, 4.899, 3.472], [1.392, 10.352, 8.71], [5.684, 3.15, 7.721], [7.471, 1.486, 5.792], [6.032, 9.253, 3.107], [9.635, 9.47, 9.024], [4.669, 6.682, 2.057], [10.303, 8.455, 3.083], [0.93, 10.527, 3.773], [7.946, 4.184, 5.884], [2.575, 7.271, 6.885], [3.369, 3.06, 8.939], [7.238, 1.924, 3.081], [4.491, 4.789, 0.107], [5.811, 10.038, 5.445], [2.088, 6.52, 1.204], [3.967, 0.276, 8.51], [4.962, 8.383, 7.524], [7.416, 8.326, 8.75], [8.716, 10.435, 3.972], [9.509, 6.363, 8.149], [8.657, 9.403, 1.109], [0.758, 10.159, 0.983], [5.87, 4.854, 4.053], [7.519, 6.788, 0.89], [4.503, 5.817, 8.43], [5.048, 7.797, 10.243], [0.49, 2.336, 8.9], [1.584, 5.348, 9.524], [7.327, 4.039, 1.112], [6.238, 10.47, 0.242], [6.87, 5.34, 9.2], [2.187, 1.963, 6.846], [4.17, 7.363, 4.649], [10.176, 5.713, 2.305], [0.373, 4.558, 6.599], [1.373, 7.038, 4.399], [4.503, 3.175, 2.333], [1.266, 3.589, 1.103], [8.903, 3.209, 7.967], [9.977, 1.592, 2.336], [5.605, 2.362, 10.322], [10.644, 1.487, 5.76], [2.816, 1.178, 0.331], [10.338, 7.335, 0.176], [4.155, 0.422, 3.374], [7.752, 7.374, 3.573], [10.285, 3.583, 3.961], [3.52, 4.594, 6.072], [3.05, 8.838, 2.694], [6.335, 6.463, 6.481], [2.62, 9.969, 5.661], [2.055, 2.08, 3.613], [7.955, 8.812, 6.229], [9.376, 6.153, 5.303], [2.074, 7.993, 9.373], [6.852, 0.174, 8.364], [9.631, 4.41, 10.437], [0.089, 8.285, 6.886]], "Sn": [[7.978, 10.06, 9.954], [2.892, 6.817, 3.017], [4.309, 6.408, 6.454], [4.257, 9.36, 4.284], [0.526, 5.436, 0.504], [7.337, 5.858, 4.882], [10.011, 10.334, 2.418], [9.116, 7.423, 1.911], [0.224, 5.416, 4.255], [2.286, 1.342, 9.052], [0.556, 9.035, 10.087]]}}, "run_times": ["r²SCAN response to a field in our DFT code, 4 runs (98 to 101 atoms): 25 to 30 s each on one H100."]}